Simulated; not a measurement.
{"formula": "Np2NCl3", "space_group": "C2/m", "property": "electric field gradients and quadrupole couplings", "method": {"name": "r²SCAN+U (U = 1 eV on Np)", "program": "dft", "known_error": "In our tests on 74 crystals, none a known magnet or with a U, 83 quadrupole couplings lay typically 10% from the measured ones, but small ones can be far off, and in four salts with nearly degenerate d orbitals Fe's Mössbauer splittings were mostly 1.6 to 3 times too large."}, "notes": ["The gradients are for atoms at rest. Vzz is the tensor's principal value of largest size. A coupling is the size of eQVzz/h, for the isotope's tabulated quadrupole moment Q (Stone, IAEA, INDC(NDS)-0833, 2021). A site's number counts its element's sites in the structure's order.", "Spin–orbit coupling is left out, which can move the gradients at and beside Np. In our tests it moved some heavy elements' by next to nothing, and Bi's in Bi₂Se₃ by over half.", "The gradients are those of the magnetic state, whose order, uneven filling of the orbitals or slight distortion can give a site a gradient or an asymmetry that the structure's symmetry forbids. Where it makes a site's atoms differ, the largest is given. An NQR line leaves out the hyperfine field of that order, which would split it.", "The remaining notes are on the crystal's structure and ground state.", "The ground state's moments on neptunium are the spins alone, without the orbital moments that spin–orbit coupling brings. The real moments on neptunium, and their order, may be quite different, or they may vanish.", "With spin–orbit coupling a gap in r²SCAN+U is usually too narrow, so it needn't be nearer the real one than the gap without.", "r²SCAN+U can choose the wrong magnetic order, or give one to a crystal that really has none."], "caution": "Some of these results are doubtful; see the notes after them.", "values": {"sites": {"Np1": {"Vzz_1e21_V_per_m2": null}, "Np2": {"Vzz_1e21_V_per_m2": null}, "N": {"Vzz_1e21_V_per_m2": 1.92, "asymmetry": 0.18, "isotope": "14N", "quadrupole_coupling_size_MHz": 0.951, "highest_NQR_line_MHz": 0.756}, "Cl1": {"Vzz_1e21_V_per_m2": -2.8, "asymmetry": 0.28, "Vzz_axis": "at 65° to its shortest bond (to Np)", "isotope": "35Cl", "quadrupole_coupling_size_MHz": 5.53, "highest_NQR_line_MHz": 2.8}, "Cl2": {"Vzz_1e21_V_per_m2": 3.43, "asymmetry": 0.28, "Vzz_axis": "at 57° to its shortest bond (to Np)", "isotope": "35Cl", "quadrupole_coupling_size_MHz": 6.77, "highest_NQR_line_MHz": 3.43}, "Cl3": {"Vzz_1e21_V_per_m2": 2.35, "asymmetry": 0.53, "Vzz_axis": "at 47° to its shortest bond (to Np)", "isotope": "35Cl", "quadrupole_coupling_size_MHz": 4.65, "highest_NQR_line_MHz": 2.43}}}, "structure": {"cell": {"a": 16.014, "b": 4.04, "c": 10.589, "beta": 118.2}, "sites": [["Np", "4i", 0.0899, 0, 0.4521], ["Np", "4i", 0.3669, 0, 0.2072], ["N", "4i", 0.0728, 0, 0.6555], ["Cl", "4i", 0.1646, 0, 0.0173], ["Cl", "4i", 0.2746, 0, 0.3863], ["Cl", "4i", 0.4457, 0, 0.7569]], "relaxed_in": "r²SCAN+U (U = 1 eV on Np)", "starting_structure": "a calculated one from the Alexandria database"}, "ground_state": {"method": "r²SCAN+U", "program": "dft", "energy_above_hull_meV_per_atom": 0, "magnetic_order": "antiferromagnetic"}, "notes_on_the_results": {"notes": ["In 10²¹ V/m², Vzz comes out as +32.3 (asymmetry 0.61) at Np1 and −27.4 (asymmetry 0.94) at Np2. That isn't given as a value, since the f shell may be partly filled, and this calculation can't be relied on for which of its orbitals are filled.", "By Löwdin's projections, Cl1's p orbital along the axis of Vzz holds 1.85 electrons, and the two across it 1.79 each on average; Cl2's p orbital along the axis of Vzz holds 1.76 electrons, and the two across it 1.80 each on average; Cl3's p orbital along the axis of Vzz holds 1.77 electrons, and the two across it 1.79 each on average. These counts move charge from anions to cations, so they compare only between sites with like neighbours, and to about 0.03 electron. In our tests an imbalance of under 0.2 electron followed the gradient poorly.", "Where the asymmetry is near 1, Vzz's sign and axis say little.", "The remaining notes are on the crystal's structure and ground state.", "An order of the f orbitals strains the crystal by up to 0.2% and shifts atoms by up to 0.06 Å, which is averaged out in the structure that is given.", "The electrons with a U may settle in several states, and this is the lowest that a search found in this cell."]}, "run_times": {"this_property": ["r²SCAN+U single point with electric field gradients (24 atoms, 80 k-points, spin-polarised): 3.0 min on 16 vCPUs (Intel Xeon).", "r²SCAN+U single point (24 atoms, 80 k-points, spin-polarised): 74 s on 16 vCPUs (AMD EPYC).", "Together these used 68 vCPU-minutes."]}}